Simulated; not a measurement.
{"formula": "C12H36Br2P4Tc", "space_group": "I-42m", "property": "relaxed structure and formation energy", "method": {"name": "r²SCAN+rVV10", "program": "dft", "known_error": "On molecular and organic crystals with hydrogen in our tests, none with a Hubbard U, it put 14 formation energies 0.1 eV per atom below their measured enthalpies, and made volumes 5% too small, on average. Its competing phases and elements may have used any of our builds. Put on one zero, their energies agreed within 0.13 meV per atom in nine of ten, but about one magnetic run in fifty ended in another state."}, "notes": ["The hull is built from a list of measured and predicted phases of these elements, in the same method. Most of those were relaxed by a learned potential and then loosely by DFT, which in a few left the potential's cell as it was.", "In our tests the cohesive energies of 22 transition metals missed by 0.4 eV per atom on average, and a compound carries its elements' errors in proportion.", "The density takes Tc's mass number as 98.", "The formation energy leaves out zero-point energy, which matters with so much hydrogen.", "The cohesive energy is relative to free atoms, and not to free molecules.", "The groups are judged by their atoms' distances, and leave out bonds to metals.", "A label such as C1 counts that element's sites, in the structure's order.", "Our list of phases has no other structure of this formula, so none was compared.", "Technetium has no stable isotope, so this crystal is radioactive.", "Without a U, the gap in r²SCAN+rVV10 of a compound with moments on an open d shell can be several times too narrow.", "r²SCAN+rVV10 can choose the wrong magnetic order, or give one to a crystal that really has none."], "caution": "Some of these results are doubtful; see the notes after them.", "structure": {"cell": {"a": 9.357, "c": 11.961}, "sites": [["Tc", "2a", 0, 0, 0], ["C", "8i", 0.2338, 0.2338, 0.4138], ["C", "16j", 0.1262, 0.3347, 0.1164], ["P", "8i", 0.1795, 0.1795, 0.0326], ["H", "8i", 0.1549, 0.1549, 0.441], ["H", "16j", 0.05, 0.4007, 0.0714], ["H", "16j", 0.0754, 0.2966, 0.1928], ["H", "16j", 0.1008, 0.2803, 0.6377], ["H", "16j", 0.1859, 0.3187, 0.8621], ["Br", "4e", 0, 0, 0.2187]], "relaxed_in": "r²SCAN+rVV10", "before_relaxation": {"source": "a calculated one from the Materials Project", "space_group": "I-42m", "cell": {"a": 9.93, "c": 13.093}, "sites": [["Tc", "2a", 0, 0, 0], ["C", "8i", 0.2417, 0.2417, 0.4224], ["C", "16j", 0.1251, 0.3202, 0.1056], ["P", "8i", 0.1718, 0.1718, 0.028], ["H", "8i", 0.1691, 0.1691, 0.4537], ["H", "16j", 0.0567, 0.3884, 0.065], ["H", "16j", 0.0757, 0.2867, 0.1762], ["H", "16j", 0.124, 0.2831, 0.6248], ["H", "16j", 0.1853, 0.3117, 0.8742], ["Br", "4e", 0, 0, 0.199]]}}, "values": {"formation_energy_eV_per_atom": -0.251, "energy_above_hull_meV_per_atom": 39, "cohesive_energy_eV_per_atom": 3.89, "band_gap_eV": 0.76, "gap_is_direct": true, "least_direct_gap_eV": 0.76, "density_g_per_cm3": 1.78, "volume_Å3_per_atom": 9.52, "magnetic_order": "ferromagnetic", "kind_of_order_is_decided_in_this_method": false, "net_moment_μB_per_formula_unit": 1.0, "covalent_groups_of_non_metals_per_formula_unit": {"C3H9P": 4}, "dimensions_of_bonding": 0, "is_polar": false, "nearest_neighbours_Å": {"C–H": 1.09, "C–P": 1.83, "Tc–P": 2.41, "Tc–Br": 2.62}, "neighbours": {"Tc": "4 P at 2.41 Å and 2 Br at 2.62 Å [TcP₄Br₂ octahedron, angles 81 to 99°]", "C1 and C2": "3 H at 1.09 Å and 1 P at 1.83 Å", "P": "3 C at 1.83 Å and 1 Tc at 2.41 Å", "H1, H2, H3, H4 and H5": "1 C at 1.09 Å", "Br": "1 Tc at 2.62 Å"}, "lowest_mixture_of_other_formulas": [{"formula": "C4H12PBr", "space_group": "P6_3mc", "share_of_atoms": 0.654, "formation_energy_eV_per_atom": -0.288}, {"formula": "CH4", "space_group": "I-43m", "share_of_atoms": 0.273, "formation_energy_eV_per_atom": -0.258, "structure_is_from": "the Materials Project"}, {"formula": "Tc2P3", "space_group": "C2/m", "share_of_atoms": 0.03, "formation_energy_eV_per_atom": -0.611, "structure_is_from": "the Materials Project"}, {"formula": "TcP3", "space_group": "Pnma", "share_of_atoms": 0.024, "formation_energy_eV_per_atom": -0.537, "structure_is_from": "the Materials Project"}, {"formula": "C", "share_of_atoms": 0.018}], "energy_above_that_mixture_meV_per_atom": 39}, "measured": ["Measured at 150 K: a = 9.477 Å and c = 12.123 Å (Poineau et al., Dalton Transactions, 2009; COD 7002849). The relaxed volume is 3.8% smaller. In the measured cell, the relaxed fractional coordinates put every atom but H within 0.06 Å of its measured place, and every H within 0.26 Å. A measured place of H is often rough, above all where it was found with X-rays, which hardly see H and put it too near the atom that it is bonded to."], "notes_on_the_results": {"notes": ["A learned potential took the first steps in at least one of the crystal's relaxations, and DFT finished the one that gave this structure. No distortion of lower symmetry was looked for, except any that an order of spins or orbitals brings, so the crystal may be unstable against one.", "The strongest bonds, judged by their lengths, form separate TcC₁₂P₄H₃₆Br₂ groups, and the shortest contact between those is H–H at 2.08 Å. Between atoms other than H it is C–C at 3.82 Å.", "The formation energy is relative to hcp Tc, graphite, black P (measured enthalpies usually start from red P or else from white P, which lies higher), H₂ molecules and solid Br₂.", "The relaxed crystal is itself among the listed phases, one from the Materials Project, and the Materials Project or the COD lists a sample in its space group.", "The magnetic order is undecided, since the lowest states are too close to rank with confidence.", "A distortion to a lower symmetry strains the crystal by up to 1.2% and shifts atoms by up to 0.09 Å, which is averaged out in the structure that is given.", "The band gap is direct, at the zone-boundary point k = (0.5, 0.5, 0). Both edges of the gap belong to the minority spin. Here k is in the reciprocal axes of the conventional cell."]}, "run_times": {"relaxation_and_ground_state": ["The learned potential PET-MAD, first guess at the structure, which DFT may not use (55 atoms): 15 s on 4 vCPUs (Intel Xeon).", "r²SCAN+rVV10 single point, 9 runs (spin-polarised): from 32 s (55 atoms, 16 k-points) to 3.2 min (110 atoms, 32 k-points, light settings) on 16 vCPUs (Intel Xeon), summing to 11 min.", "r²SCAN+rVV10 relaxation, 4 runs (55 atoms, spin-polarised): from 52 s (3×3×3 k-mesh, 2 steps) to 14 min (75 k-points, 13 steps) on 16 vCPUs (Intel Xeon), summing to 20 min.", "r²SCAN+rVV10 single point, 5 runs: from 13 s (55 atoms, 5×5×5 k-mesh, light settings) to 89 s (110 atoms, 64 k-points, spin-polarised, light settings) on 16 vCPUs (Intel Xeon), summing to 4.0 min.", "r²SCAN+rVV10 relaxation, 5 runs (110 atoms, spin-polarised): from 41 s (32 k-points, 2 steps) to 3.3 min (32 k-points, 12 steps) on 16 vCPUs (Intel Xeon), summing to 8.1 min.", "r²SCAN+rVV10 single point with band energies, 2 runs (55 atoms, 75 k-points, spin-polarised): 40 s (bands at 4 k-points) and 50 s (bands at 47 k-points) on 16 vCPUs (Intel Xeon).", "Together these used 12 vCPU-hours."]}}